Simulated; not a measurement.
{"material": "amorphous SnO₂", "defect": "Ni in place of Sn", "method": "These results are calculated by density functional theory, in the hybrid HSE06 unless a key names another functional. The film is modelled by 6 periodic cells, with no surface, which were chosen from 8 for a low energy and a wide gap. First the learned potential PET-MAD-S 1.6 quenched them from the melt at about 60 K/ps, with springs to keep hot anions from pairing. r²SCAN then aged each by keeping whichever of over 100 local disturbances lowered it, and r²SCAN+rVV10 relaxed it to zero stress. Plain r²SCAN then relaxed its atoms once more. Each site is a random Sn atom of a cell. The film only relaxes about the defect, and isn't melted or annealed with it, so an impurity that was there during growth may be bonded otherwise. Our plane-wave PAW DFT code relaxed each charge at fixed volume and spin, first in r²SCAN (500 eV) from distorted starts and from the neighbouring charges' structures, and then in HSE06 (450 eV) from the best of those, and at some sites also from the bond that two holes make in the cell with nothing added, at the k-point (¼, ¼, ¼), with Γ too for the band edges. Spin–orbit coupling and zero-point motion are left out. Charged cells have Kumagai and Oba's correction, and vertical levels that of Gake et al., both in our own code, with the film's dielectric constants from perturbation theory in r²SCAN, at Γ in one to three of its cells. A carrier that is trapped away from the defect gets a point charge of its own, even in a neutral cell. Where such a neutral has one pair and no spin, the defect's point charge is shifted by the dipole of the ions' moves. With a distant carrier the correction is rough, and can be off by more than the error stated below.", "known_error": "In our tests, mostly on vacancies, H and main-group guests in oxides and nitrides, a site's thermodynamic level in HSE06 moved by 0.05 eV in VASP at the same structures (root mean square), by 0.2 in a cell four times as large, and by 0.2 with 60% more starts, which moved a mean of six sites by 0.1. Most hardly moved, and a few by 1 eV or more. Those starts moved HSE06's vertical levels by 0.4 eV, and formation energies in both HSE06 and r²SCAN by 0.2, apart from two sites in Si₃N₄. Where we compared them, HSE06's gaps of such cells lay from about 1.5 eV under measured ones (SiO₂ and AlN) to about 1 over (Nb₂O₅), so whether a level near an edge is in a real film's gap isn't settled.", "check_against_measurements": "In HSE06, eleven vertical levels in amorphous oxides were 0.9 eV from measured absorption, photoemission and detrapping energies (root mean square), which misses our bar of 0.6, though an absorption also has the attraction that these leave out. The error in a change was 1.2 eV, against 2.1 for predicting none. HSE06's thermodynamic levels in two silicate glasses failed against redox potentials in melts: under 80% of pairs were in order, and changes were worse than predicting none. A melt compensates each charge and these cells don't, and the errors follow the defect's charge, by about 1 eV for each unit.", "definitions": "A level is the Fermi level at which two relaxed charges are equal in energy, whatever barrier lies between them. A vertical level keeps the atoms of its first charge, and has no attraction between electron and hole. Each method's edges are its own highest filled and lowest empty levels of the same cell with nothing added. They can be tail states, and they and the film's own traps can lie on the miscoordinated atoms that a fast quench leaves. U is the level at which a charge gains an electron less that at which it loses one. It is given only at sites where every carrier is on or beside the defect, and the spin on the Ni changes in both steps with no bond between anions made or broken, so its mean needn't be the difference of the mean levels. A carrier counts as spread if under about half of it lies in a sphere of 15 atoms' volume. So small a cell can't hold a shallow, hydrogen-like state. A state with no unpaired electron is spin-restricted. Each method has its own state of each charge, which is the lowest that it found before any correction, except that one with a spread carrier has to be 0.7 eV lower to count, and one with a carrier trapped elsewhere 0.5 eV. Charges that weren't tried can be lower, as the film itself can trap further carriers. A bond is any contact within 0.45 Å of the covalent radii's sum that no third atom bridges at over 80°. But two cations, or two anions, that have two N or O neighbours in common count as bonded only if they share a filled orbital near the gap. Formation energies have the Fermi level at the method's own valence edge, and exchange atoms with fcc Ni and grey Sn. They leave out what the glass itself gained, where undoing the defect shows a gain. If the Ni held all the change, its formal valence would be the charge plus 4. An atom's spin or share is that in its Voronoi cell. Where a state lists contacts between the film's cations, two that have an N or O neighbour in common appear only if they share a filled orbital near the gap. A real bond can be missing from that list.", "charges_tried": ["+1", "0", "−1", "−2", "−3"], "site": "1 of 6", "place_angstrom": [3.98, 5.65, 8.75], "bonds_of_the_Sn_that_was_there_in_r2scan": "O at 2.05, O at 2.07, O at 2.07, O at 2.13, O at 2.14, O at 2.28 Å", "the_host_cells_atoms_by_number_of_bonds_in_r2scan": {"O": {"2": 5, "3": 62, "4": 3}, "Sn": {"5": 4, "6": 29, "7": 2}}, "structure_before_relaxing_made_from_the_r2scan_host": {"lattice_angstrom": [[10.602, -0.053, 0.239], [-0.054, 11.12, -0.264], [0.242, -0.263, 10.924]], "positions_angstrom": {"O1": [1.65, 2.74, 5.68], "O2": [2.66, 5.49, 4.96], "O3": [7.41, 0.37, 5.89], "O4": [7.92, 1.94, 10.71], "O5": [7.89, 7.02, 9.37], "O6": [4.14, 10.23, 9.63], "O7": [2.91, 3.25, 3.35], "O8": [1.44, 6.96, 2.18], "O9": [3.65, 5.37, 1.95], "O10": [7.03, 9.07, 6.51], "O11": [3.47, 8.07, 3.47], "O12": [10.65, 2.33, 10.8], "O13": [3.92, 4.09, 7.29], "O14": [6.04, 5.16, 8.95], "O15": [4.78, 7.56, 8.81], "O16": [5.11, 10.48, 3.61], "O17": [9.92, 7.52, 5.98], "O18": [1.2, 3.6, 8.35], "O19": [5.1, 0.08, 7.73], "O20": [2.6, 2.43, 0.7], "O21": [1.76, 8.04, 5.67], "O22": [6.8, 9.24, 9.36], "O23": [4.66, 9.25, 1.39], "O24": [6.0, 4.23, 0.2], "O25": [6.29, 0.24, 0.86], "O26": [1.23, 9.69, 3.37], "O27": [10.28, 8.67, 0.26], "O28": [3.11, 0.75, 3.04], "O29": [4.24, 9.07, 6.22], "O30": [2.21, -0.26, 6.39], "O31": [0.73, 4.78, 10.64], "O32": [10.18, 0.69, 7.74], "O33": [8.98, 3.09, 8.54], "O34": [6.59, 1.6, 3.68], "O35": [6.72, 6.08, 1.84], "O36": [3.02, 1.63, 8.25], "O37": [5.17, 6.5, 6.67], "O38": [0.28, 1.32, 3.95], "O39": [4.67, 1.36, 5.63], "O40": [7.97, 6.03, 4.22], "O41": [9.54, 6.23, 1.57], "O42": [0.48, 0.4, 1.63], "O43": [7.64, 8.59, 0.93], "O44": [5.81, 3.66, 4.88], "O45": [5.17, 2.55, 1.91], "O46": [4.93, 7.05, 0.31], "O47": [6.6, 2.84, 7.31], "O48": [5.47, 1.95, 9.53], "O49": [8.61, 4.67, 10.46], "O50": [2.73, 6.84, 10.25], "O51": [7.82, 0.35, 8.64], "O52": [9.52, 8.58, 3.3], "O53": [3.47, 4.07, 9.98], "O54": [8.45, 3.22, 2.33], "O55": [2.49, 6.27, 7.48], "O56": [9.6, 10.63, 10.35], "O57": [7.67, 5.95, 6.82], "O58": [8.22, 11.07, 2.39], "O59": [10.66, 5.15, 7.08], "O60": [10.64, 6.65, 9.26], "O61": [1.75, 9.07, 8.59], "O62": [0.66, 3.79, 2.19], "O63": [6.53, 8.31, 3.24], "O64": [2.26, 9.52, 0.71], "O65": [1.62, 0.42, 9.66], "O66": [8.85, 3.56, 5.44], "O67": [9.93, 10.46, 5.32], "O68": [9.52, 8.97, 8.14], "O69": [0.2, 5.81, 4.02], "O70": [4.99, 6.31, 4.19], "Sn71": [1.95, 5.13, 3.09], "Sn72": [6.92, 5.88, 10.75], "Sn73": [9.34, 5.52, 5.63], "Sn74": [7.15, 1.9, 1.73], "Sn75": [8.64, 10.34, 6.86], "Sn76": [3.64, 7.3, 5.5], "Sn77": [6.51, 9.97, 2.09], "Sn78": [0.96, 10.14, 10.61], "Sn79": [3.13, 9.88, 2.65], "Sn80": [7.07, 3.28, 9.33], "Sn81": [10.19, 4.69, 9.04], "Sn82": [4.15, 3.81, 0.77], "Sn83": [4.93, 7.07, 2.36], "Sn84": [4.71, 2.22, 7.49], "Sn85": [6.59, 7.56, 7.84], "Sn86": [0.79, 0.98, 5.91], "Sn87": [2.92, 10.64, 7.94], "Sn88": [4.02, 8.39, 10.51], "Sn89": [5.54, 10.44, 5.61], "Sn90": [6.33, 5.49, 5.34], "Sn91": [4.56, 2.13, 3.8], "Sn92": [0.55, 7.86, 4.03], "Sn93": [9.67, 4.19, 1.18], "Sn94": [8.71, 8.8, 10.06], "Sn95": [9.99, 10.62, 3.24], "Sn96": [6.08, -0.03, 9.67], "Sn97": [1.54, 1.96, 2.46], "Sn98": [2.0, 2.49, 9.81], "Sn99": [9.46, 1.25, 9.55], "Sn100": [8.16, 7.27, 2.6], "Sn101": [7.34, 2.36, 5.42], "Sn102": [0.69, 6.99, 0.25], "Sn103": [2.0, 4.42, 6.6], "Sn104": [0.64, 7.77, 7.4], "Ni105": [3.98, 5.65, 8.75]}}, "gap_in_hse06_ev": 2.41, "gap_in_r2scan_ev": 1.31, "levels": [{"charges": "+1/0", "above_valence_edge_in_hse06_ev": 1.49, "below_conduction_edge_in_hse06_ev": 0.92, "above_valence_edge_in_r2scan_ev": 0.35, "notes_on_hse06": ["Here a carrier lies mainly on the film's atoms beyond the defect's first neighbours at charge +1, in a trap that the film has anyway or that the defect made."]}, {"charges": "0/−1", "above_valence_edge_in_hse06_ev": 1.02, "below_conduction_edge_in_hse06_ev": 1.4, "above_valence_edge_in_r2scan_ev": 0.49, "notes_on_hse06": ["Here the spin changes on the atoms beside the Ni, and hardly on the Ni itself."]}, {"charges": "−1/−2", "above_valence_edge_in_hse06_ev": 1.77, "below_conduction_edge_in_hse06_ev": 0.64, "above_valence_edge_in_r2scan_ev": 1.39}, {"charges": "−2/−3", "above_valence_edge_in_hse06_ev": null, "below_conduction_edge_in_hse06_ev": null, "notes_on_hse06": ["Here there is no value, as a carrier is spread over the cell at charge −3."]}, {"charges": "+1/−1", "above_valence_edge_in_hse06_ev": 1.25, "below_conduction_edge_in_hse06_ev": 1.16, "above_valence_edge_in_r2scan_ev": 0.42, "notes_on_hse06": ["Here a carrier lies mainly on the film's atoms beyond the defect's first neighbours at charge +1, in a trap that the film has anyway or that the defect made."]}], "vertical_levels": [{"from_charge": "0", "to_charge": "−1", "above_valence_edge_in_hse06_ev": 2.6, "below_conduction_edge_in_hse06_ev": -0.18, "notes_on_hse06": ["Here it lies within the conduction band."]}, {"from_charge": "−1", "to_charge": "−2", "above_valence_edge_in_hse06_ev": 3.22, "below_conduction_edge_in_hse06_ev": -0.81, "notes_on_hse06": ["Here it lies within the conduction band."]}, {"from_charge": "−2", "to_charge": "−1", "above_valence_edge_in_hse06_ev": 0.49, "below_conduction_edge_in_hse06_ev": 1.93}], "states_in_hse06": [{"charge": "+1", "unpaired_electrons": 1, "carriers": "some trapped elsewhere in the film", "lowest_of_the_charges_tried_at_fermi_levels": "below 1.25 eV", "formation_energy_in_r2scan_ev": 3.98, "correction_included_in_hse06_ev": 0.09, "bonds_of_the_added_Ni": "O at 1.85, O at 1.90, O at 1.92, O at 1.92, O at 2.09 Å", "new_bonds_between_anions": ["O29–O30 at 1.46 Å"], "atoms_with_most_spin": [{"atom": "Ni105", "spin": 1.0}], "trapped_pairs": [{"what": "two holes, in a new bond", "mainly_on": [{"atom": "O29", "from_the_added_atom_angstrom": 4.0, "bonds": "O at 1.46, Sn at 2.08, Sn at 2.14 Å"}, {"atom": "O30", "from_the_added_atom_angstrom": 5.1, "bonds": "O at 1.46, Sn at 2.07 Å"}]}], "other_minima": [{"uncorrected_energy_over_this_in_hse06_ev": 0.77, "unpaired_electrons": 3}, {"uncorrected_energy_over_this_in_hse06_ev": 0.84, "unpaired_electrons": 1}, {"uncorrected_energy_over_this_in_hse06_ev": 0.95, "unpaired_electrons": 3}, {"uncorrected_energy_over_this_in_hse06_ev": 0.96, "unpaired_electrons": 3, "carriers": "on or beside the defect"}, {"uncorrected_energy_over_this_in_hse06_ev": 0.96, "unpaired_electrons": 1, "carriers": "on or beside the defect"}, {"uncorrected_energy_over_this_in_hse06_ev": 1.02, "unpaired_electrons": 5}, {"uncorrected_energy_over_this_in_hse06_ev": 1.02, "unpaired_electrons": 3}, {"uncorrected_energy_over_this_in_hse06_ev": 1.21, "unpaired_electrons": 5, "carriers": "on or beside the defect"}], "unpaired_electrons_tried_in_either_method": [1, 3, 5], "starts": {"HSE06": 11, "r²SCAN": 29}, "largest_force_ev_per_angstrom": 0.015, "relaxed_positions_of_atoms_that_moved_over_0.15_angstrom": {"O6": [4.24, 10.07, 9.63], "O13": [4.03, 4.04, 7.19], "O15": [4.84, 7.37, 8.83], "O17": [9.9, 7.7, 5.95], "O30": [3.16, -1.04, 6.43], "O36": [2.92, 1.56, 8.08], "O37": [5.31, 6.6, 6.59], "O38": [0.22, 1.4, 3.83], "O44": [5.97, 3.7, 4.8], "O50": [2.56, 6.96, 10.27], "O53": [3.52, 3.92, 9.83], "O55": [2.85, 6.2, 7.39], "O60": [10.64, 6.67, 9.11], "O61": [1.63, 9.22, 8.55], "O65": [1.83, 0.44, 9.86], "O66": [9.01, 2.95, 5.58], "O67": [9.79, 10.75, 5.32], "Sn73": [9.41, 5.76, 5.68], "Sn74": [7.02, 2.01, 1.67], "Sn76": [3.57, 7.11, 5.52], "Sn86": [-0.09, 1.74, 5.78], "Sn87": [2.97, 10.68, 8.15], "Sn88": [4.01, 8.23, 10.52], "Sn101": [7.2, 2.24, 5.4], "Sn104": [0.53, 7.95, 7.41], "Ni105": [4.4, 5.61, 8.2]}}, {"charge": "0", "unpaired_electrons": 2, "carriers": "on or beside the defect", "formation_energy_in_r2scan_ev": 4.33, "bonds_of_the_added_Ni": "O at 1.83, O at 1.88, O at 1.92, O at 1.94, O at 2.02 Å", "atoms_with_most_spin": [{"atom": "Ni105", "spin": 1.01}, {"atom": "O14", "spin": 0.61, "from_the_added_atom_angstrom": 1.9, "bonds": "Ni at 1.94, Sn at 2.15, Sn at 2.26 Å"}, {"atom": "O24", "spin": 0.36, "from_the_added_atom_angstrom": 3.5, "bonds": "Sn at 2.04, Sn at 2.05, Sn at 2.10 Å"}, {"atom": "O37", "spin": 0.11, "from_the_added_atom_angstrom": 2.0, "bonds": "Sn at 2.02, Ni at 2.02, Sn at 2.10, Sn at 2.14 Å"}], "other_minima": [{"uncorrected_energy_over_this_in_hse06_ev": -0.26, "unpaired_electrons": 2, "carriers": "some trapped elsewhere in the film"}, {"uncorrected_energy_over_this_in_hse06_ev": 0.25, "unpaired_electrons": 4, "carriers": "some trapped elsewhere in the film"}, {"uncorrected_energy_over_this_in_hse06_ev": 0.25, "unpaired_electrons": 2, "carriers": "some trapped elsewhere in the film"}, {"uncorrected_energy_over_this_in_hse06_ev": 1.92, "unpaired_electrons": 4, "carriers": "some away from the defect"}], "unpaired_electrons_tried_in_either_method": [0, 2, 4], "starts": {"HSE06": 6, "r²SCAN": 26}, "largest_force_ev_per_angstrom": 0.033, "relaxed_positions_of_atoms_that_moved_over_0.15_angstrom": {"O6": [4.15, 10.1, 9.55], "O15": [4.85, 7.36, 8.85], "O24": [5.87, 4.37, -0.04], "O45": [5.23, 2.7, 1.88], "O50": [2.59, 6.94, 10.36], "O55": [2.83, 6.22, 7.43], "Sn104": [0.5, 7.9, 7.38], "Ni105": [4.35, 5.62, 8.24]}}, {"charge": "−1", "unpaired_electrons": 1, "carriers": "on or beside the defect", "lowest_of_the_charges_tried_at_fermi_levels": "above 1.25 eV and below 1.77 eV", "formation_energy_in_r2scan_ev": 4.82, "correction_included_in_hse06_ev": 0.22, "bonds_of_the_added_Ni": "O at 1.84, O at 1.88, O at 1.93, O at 1.94, O at 2.00 Å", "atoms_with_most_spin": [{"atom": "Ni105", "spin": 0.97}, {"atom": "O37", "spin": 0.1, "from_the_added_atom_angstrom": 2.0, "bonds": "Ni at 2.00, Sn at 2.05, Sn at 2.12, Sn at 2.13 Å"}], "other_minima": [{"uncorrected_energy_over_this_in_hse06_ev": 0.45, "unpaired_electrons": 3}], "unpaired_electrons_tried_in_either_method": [1, 3], "starts": {"HSE06": 2, "r²SCAN": 18}, "largest_force_ev_per_angstrom": 0.026, "relaxed_positions_of_atoms_that_moved_over_0.15_angstrom": {"O1": [1.79, 2.65, 5.82], "O7": [2.76, 3.23, 3.42], "O14": [6.12, 5.02, 8.95], "O15": [4.88, 7.33, 8.84], "O29": [4.34, 8.92, 6.21], "O34": [6.49, 1.64, 3.52], "O37": [5.33, 6.36, 6.66], "O40": [8.02, 6.25, 4.25], "O44": [5.61, 3.64, 4.84], "O45": [4.93, 2.6, 1.9], "O50": [2.59, 6.95, 10.33], "O55": [2.86, 6.17, 7.42], "O57": [7.76, 6.08, 6.85], "O58": [8.21, 10.99, 2.63], "O59": [10.67, 4.99, 6.97], "O60": [10.63, 6.65, 9.06], "O66": [8.21, 3.93, 5.34], "Sn73": [9.37, 5.67, 5.65], "Sn74": [6.88, 2.22, 1.57], "Sn76": [3.69, 7.15, 5.57], "Sn82": [4.04, 3.92, 0.71], "Sn90": [6.5, 5.37, 5.29], "Sn101": [7.11, 2.3, 5.34], "Sn104": [0.56, 7.96, 7.38], "Ni105": [4.4, 5.56, 8.23]}}, {"charge": "−2", "unpaired_electrons": 2, "carriers": "on or beside the defect", "lowest_of_the_charges_tried_at_fermi_levels": "above 1.77 eV", "formation_energy_in_r2scan_ev": 6.21, "correction_included_in_hse06_ev": 0.62, "bonds_of_the_added_Ni": "O at 2.02, O at 2.06, O at 2.09, O at 2.09, O at 2.17, O at 2.31 Å", "atoms_with_most_spin": [{"atom": "Ni105", "spin": 1.76}], "other_minima": [{"uncorrected_energy_over_this_in_hse06_ev": 0.2, "unpaired_electrons": 2}], "unpaired_electrons_tried_in_either_method": [0, 2], "starts": {"HSE06": 2, "r²SCAN": 17}, "largest_force_ev_per_angstrom": 0.019, "relaxed_positions_of_atoms_that_moved_over_0.15_angstrom": {"O7": [2.79, 3.21, 3.45], "O13": [3.91, 4.0, 7.14], "O14": [6.17, 5.0, 8.98], "O24": [6.03, 4.09, 0.3], "O34": [6.52, 1.66, 3.52], "O45": [4.92, 2.57, 1.88], "O50": [2.61, 6.97, 10.37], "O58": [8.22, 10.96, 2.6], "O66": [8.67, 3.63, 5.38], "Sn74": [6.87, 2.22, 1.54], "Sn82": [4.06, 3.92, 0.69], "Ni105": [4.26, 5.57, 8.36]}}, {"charge": "−3", "unpaired_electrons": 3, "carriers": "some spread over the cell", "bonds_of_the_added_Ni": "O at 2.02, O at 2.06, O at 2.09, O at 2.09, O at 2.16, O at 2.30 Å", "atoms_with_most_spin": [{"atom": "Ni105", "spin": 1.76}], "other_minima": [{"uncorrected_energy_over_this_in_hse06_ev": 0.0, "unpaired_electrons": 1}, {"uncorrected_energy_over_this_in_hse06_ev": 0.16, "unpaired_electrons": 3}], "unpaired_electrons_tried_in_either_method": [1, 3], "starts": {"HSE06": 5, "r²SCAN": 19}, "largest_force_ev_per_angstrom": 0.01, "relaxed_positions_of_atoms_that_moved_over_0.15_angstrom": {"O1": [1.52, 2.78, 5.76], "O7": [2.79, 3.22, 3.44], "O13": [3.92, 4.01, 7.13], "O14": [6.17, 5.01, 8.98], "O24": [6.03, 4.1, 0.29], "O34": [6.51, 1.65, 3.52], "O45": [4.92, 2.59, 1.88], "O50": [2.61, 6.97, 10.37], "O58": [8.22, 10.98, 2.58], "O66": [8.72, 3.61, 5.37], "Sn74": [6.87, 2.22, 1.54], "Sn82": [4.06, 3.94, 0.68], "Ni105": [4.25, 5.58, 8.36]}}]}